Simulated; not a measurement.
{"formula": "Cu2CoSnS4", "space_group": "I-42m", "property": "the electronic and static permittivities, Born charges and optical vibrations at Γ", "method": {"name": "the dielectric response, starting from the crystal as relaxed in revPBE+D3", "program": "our DFT code", "as_run": ["Our DFT code calculated the response to a field and the vibrations at Γ by perturbation theory in revPBE+D3, for the relaxed crystal, in its magnetic order and averaged over that order's domains. The k-mesh may be coarse for the vibrations. It wasn't refined further, since a small error in their forces would change the static permittivity by under 4%."], "in_general": "Perturbation theory gives the electronic permittivity and, except in most magnets, the Born charges. Where it can't take the ground state's functional, another stands in. Harmonic vibrations give the ions' part. Against measurements, r²SCAN's electronic permittivity was typically 5% off (HSE06's 2%), at worst 31% high or 66% low, and the top frequency 3%. Across 120 crystals, r²SCAN's static permittivity was typically 4% off below 20, and 21% above. Our DFT code gives the electrons' response and force constants. A repeat uses VASP. Our own scripts take slopes where runs give only forces or Berry phases, impose symmetry and sum rules, find the modes, and apply Gonze and Lee's formulas.", "caveats": ["In our tests r²SCAN's ε∞ was 7% above measurement in GaAs, but 29% in Cu₂O, whose band edge has d states."]}, "caution": "Some of these results are doubtful; see the notes after them.", "structure": {"cell": {"a": 5.317, "c": 10.507}, "sites": [["Cu", "4d", 0, 0.5, 0.25], ["Co", "2a", 0, 0, 0], ["Sn", "2b", 0, 0, 0.5], ["S", "8i", 0.2305, 0.2305, 0.1317]], "relaxed_in": "revPBE+D3", "starting_structure": "a measured one from the Crystallography Open Database"}, "values": {"electronic_permittivity": null, "static_permittivity": null, "refractive_index": null, "birefringence": null, "lowest_optical_vibration_at_Γ_in_cm⁻¹": null, "highest_vibration_at_Γ_without_the_longitudinal_shift_in_cm⁻¹": null, "highest_vibration_at_Γ_with_the_longitudinal_shift_in_cm⁻¹": null}, "notes_on_the_results": {"notes": ["Our DFT code calculated the response to a field and the vibrations at Γ by perturbation theory in revPBE+D3, for the relaxed crystal, in its magnetic order and averaged over that order's domains. The k-mesh may be coarse for the vibrations. It wasn't refined further, since a small error in their forces would change the static permittivity by under 4%.", "This tool's values are printed only as calculated, and are too unsure to count as results. In revPBE+D3 the least direct gap is only 0.18 eV, under our limit of 0.3 eV, below which the response to a field may not be converged.", "Electronic permittivity ε∞, with the ions held: 22.69 in the plane of a and b and 22.99 along c, with a mean of 22.79. Well below the gap and above the vibrations, the mean gives a refractive index of 4.774, and the birefringence is 0.031, with the higher index for a field along c. In revPBE+D3, whose gaps are usually too narrow, the least direct gap is only 0.18 eV, so the index and the figures that follow from it may be too large. In our tests r²SCAN's ε∞ was 7% above measurement in GaAs, but 29% in Cu₂O, whose band edge has d states.", "Born charges in e, as means over directions: Cu +0.53, Co +0.70, Sn +3.26 (principal values +2.58, +3.60 and +3.60), S −1.26 (principal values −2.13, −0.95 and −0.68).", "Static permittivity, with the ions free and the cell held: 24.5 in the plane of a and b and 24.0 along c, with a mean of 24.3. Of the 1.56 that the ions add to the mean, 0.35 comes from the vibration at 329 cm⁻¹ (kinetic energy 82% S and 15% Sn), 0.28 from that at 286 cm⁻¹ (71% S and 25% Cu) and 0.23 from that at 343 cm⁻¹ (74% S and 22% Co). The lowest vibration that adds 0.1 or more is at 102 cm⁻¹ (45% Cu, 22% Co, 20% S and 13% Sn), and adds 0.17. The polar vibrations' mean frequency, weighted by what each adds and taken over inverse squares, is 186 cm⁻¹. That leaves out those under 102 cm⁻¹, which together add only 0.05.", "Optical vibrations at Γ, without the longitudinal shift, in cm⁻¹: 73* (×2), 85, 102* (×2), 103*, 177*, 181* (×2), 283, 286* (×2), 300, 325*, 327, 327, 329* (×2), 343* (×2), 352*. Those marked * are infrared-active. The lowest one's kinetic energy is 44% Cu, 27% Sn and 20% S, and the highest one's 76% S and 19% Co. With the field that a long polar wave brings, the highest frequency in any direction is 352 cm⁻¹."], "on_the_method": {"caveats": ["This tool's values are printed only as calculated, and are too unsure to count as results.", "In revPBE+D3, whose gaps are usually too narrow, the least direct gap is only 0.18 eV, so the index and the figures that follow from it may be too large.", "D3's coefficients change steeply with this crystal's size, which may have given it a false cell, energy, modulus or magnetic order."]}}, "run_times": {"this_calculation": ["Our DFT code, revPBE+D3 DFPT Γ-point phonons, permittivity and Born charges with their ground state (16 atoms, 144 k-points, 1,680-point k-mesh for the field's response in a reduced basis, spin-polarised): 30 min on 32 vCPUs (AMD EPYC).", "Our DFT code, revPBE+D3 DFPT permittivity and Born charges with their ground state (16 atoms, 540 k-points, spin-polarised): 2.7 h on 32 vCPUs (AMD EPYC).", "Together these used 102 vCPU-hours."]}}